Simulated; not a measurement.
{"formula": "ZnIn2TeSe3", "space_group": "P1", "property": "infrared spectrum", "method": {"name": "r²SCAN+rVV10, from the harmonic vibrations at Γ and the Born charges, with the response to a field in r²SCAN", "program": "dft", "known_error": "In our tests of r²SCAN on 200 measured infrared and Raman lines of 41 crystals, half of the frequencies were within 1.6% and nine in ten within 7%, soft ones worst, but no intensity was compared with a measurement."}, "notes": ["By symmetry, the optical modes are 18A, seen in both Raman and infrared spectra.", "Only a few kinds of bond are examined in naming a mode's motion, so it may also stretch others.", "The lines are at their harmonic, transverse frequencies. Stability away from Γ wasn't calculated. Intensities are areas, averaged over directions and for a mole of the formula as it's written. A relative one has the largest as 100. Only the main shares of the kinetic energy are given.", "The values leave out spin–orbit coupling.", "The remaining notes are on the crystal's structure and ground state.", "The gap in r²SCAN+rVV10 is typically 20 to 30% too narrow, by our tests."], "caution": "Some of these results are doubtful; see the notes after them.", "structure": {"cell": {"a": 5.817, "b": 5.836, "c": 7.105, "alpha": 113.3, "beta": 113.18, "gamma": 90.82}, "sites": [["Zn", "1a", 0, 0, 0], ["In", "1a", 0.2588, 0.7745, 0.5139], ["In", "1a", 0.4881, 0.5154, 0.0026], ["Te", "1a", 0.8619, 0.3536, 0.2822], ["Se", "1a", 0.0892, 0.1414, 0.7466], ["Se", "1a", 0.385, 0.9214, 0.26], ["Se", "1a", 0.6464, 0.6243, 0.7455]], "relaxed_in": "r²SCAN+rVV10", "starting_structure": "a calculated one from the Open Quantum Materials Database"}, "values": {"infrared_active_lines": 18, "strongest_line_cm-1": 195, "its_intensity_km_per_mol": 212, "total_intensity_km_per_mol": 1184, "highest_polar_longitudinal_frequency_cm-1": 231, "lines": [{"frequency_cm-1": 60, "symmetry": "A", "relative_intensity": 1, "raman_active": true, "kinetic_energy": "In 40%, Se 27%, Te 23%"}, {"frequency_cm-1": 64, "symmetry": "A", "relative_intensity": 2, "raman_active": true, "kinetic_energy": "In 46%, Se 35%"}, {"frequency_cm-1": 71, "symmetry": "A", "relative_intensity": 2, "raman_active": true, "kinetic_energy": "In 35%, Zn 26%, Se 24%"}, {"frequency_cm-1": 76, "symmetry": "A", "relative_intensity": 0, "raman_active": true, "kinetic_energy": "Te 31%, In 27%, Se 22%"}, {"frequency_cm-1": 84, "symmetry": "A", "relative_intensity": 2, "raman_active": true, "kinetic_energy": "Se 49%, In 25%, Zn 24%"}, {"frequency_cm-1": 95, "symmetry": "A", "relative_intensity": 20, "raman_active": true, "kinetic_energy": "In 47%, Se 43%"}, {"frequency_cm-1": 126, "symmetry": "A", "relative_intensity": 0, "raman_active": true, "kinetic_energy": "Se 77%, Te 20%"}, {"frequency_cm-1": 158, "symmetry": "A", "relative_intensity": 21, "raman_active": true, "kinetic_energy": "Te 47%, Se 31%"}, {"frequency_cm-1": 166, "symmetry": "A", "relative_intensity": 17, "raman_active": true, "kinetic_energy": "Te 55%, In 22%, Se 19%"}, {"frequency_cm-1": 175, "symmetry": "A", "relative_intensity": 25, "raman_active": true, "kinetic_energy": "Zn 44%, Se 27%, In 18%"}, {"frequency_cm-1": 182, "symmetry": "A", "relative_intensity": 54, "raman_active": true, "kinetic_energy": "Zn 39%, Se 37%, In 21%", "motion": "stretches Zn–Se"}, {"frequency_cm-1": 187, "symmetry": "A", "relative_intensity": 38, "raman_active": true, "kinetic_energy": "Se 65%, In 19%", "motion": "stretches In–Se"}, {"frequency_cm-1": 190, "symmetry": "A", "relative_intensity": 99, "raman_active": true, "kinetic_energy": "Se 65%, In 24%", "motion": "stretches In–Se"}, {"frequency_cm-1": 195, "symmetry": "A", "relative_intensity": 100, "raman_active": true, "kinetic_energy": "Se 52%, In 44%", "motion": "stretches In–Se"}, {"frequency_cm-1": 201, "symmetry": "A", "relative_intensity": 48, "raman_active": true, "kinetic_energy": "Zn 34%, Se 33%, In 31%"}, {"frequency_cm-1": 205, "symmetry": "A", "relative_intensity": 41, "raman_active": true, "kinetic_energy": "Se 62%, In 37%", "motion": "stretches In–Se"}, {"frequency_cm-1": 206, "symmetry": "A", "relative_intensity": 77, "raman_active": true, "kinetic_energy": "Se 60%, In 30%", "motion": "stretches In–Se"}, {"frequency_cm-1": 212, "symmetry": "A", "relative_intensity": 10, "raman_active": true, "kinetic_energy": "Se 65%, In 18%", "motion": "stretches In–Se and Zn–Se"}]}, "ground_state": {"method": "r²SCAN+rVV10", "program": "dft", "energy_above_hull_meV_per_atom": 9, "magnetic_order": "none"}, "notes_on_the_results": {"notes": ["The second strongest line, at 190 cm⁻¹, is 99% as strong as the strongest, so a small error could make them change places.", "The Born charges, as means over directions and each element's atoms, are 2.09 for Zn, 2.80 for In, −1.51 for Te and −2.06 for Se. A line's dipole needn't follow from the mean Born charges, since their principal values run from −1.97 to −0.66 for Te and from −2.64 to −1.14 for Se."]}, "run_times": {"this_property": ["r²SCAN+rVV10 finite-difference Γ-point phonons with their ground state (7 atoms, 150 k-points): 2.3 min on 16 vCPUs (AMD EPYC).", "r²SCAN DFPT permittivity and Born charges with their ground state (7 atoms, 150 k-points, 648-point k-mesh for the density and further k-points of its own for the field's response): 4.0 min on 16 vCPUs (AMD EPYC).", "Together these used 1.7 vCPU-hours."]}}